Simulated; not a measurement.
{"formula": "Ba2Mg12Al7", "space_group": "P-3", "property": "electric field gradients and quadrupole couplings", "method": {"name": "r²SCAN", "program": "dft", "known_error": "In our tests on 74 crystals, 83 quadrupole couplings of various elements lay typically 10% from the measured ones, and within 25% four times in five, though small ones can be far off."}, "notes": ["The gradients are for atoms at rest. Vzz is the tensor's principal value of largest size. A coupling is the size of eQVzz/h, for the isotope's tabulated quadrupole moment Q (Stone, IAEA, INDC(NDS)-0833, 2021). A site's number counts its element's sites in the structure's order."], "caution": "Some of these results are doubtful; see the notes after them.", "structure": {"cell": {"a": 11.456, "c": 4.58}, "sites": [["Ba", "2d", "1/3", "2/3", 0.2464], ["Mg", "6g", 0.0481, 0.4289, 0.7487], ["Mg", "6g", 0.1193, 0.2645, 0.2535], ["Al", "1a", 0, 0, 0], ["Al", "6g", 0.1168, 0.7089, 0.7493]], "relaxed_in": "r²SCAN", "starting_structure": "a calculated one from the Alexandria database"}, "values": {"sites": {"Ba": {"Vzz_1e21_V_per_m2": -3.68, "asymmetry": 0.0, "isotope": "137Ba", "quadrupole_coupling_size_MHz": 21.0, "highest_NQR_line_MHz": 10.5}, "Mg1": {"Vzz_1e21_V_per_m2": -0.36, "asymmetry": 0.5, "isotope": "25Mg", "quadrupole_coupling_size_MHz": 1.74, "highest_NQR_line_MHz": 0.501}, "Mg2": {"Vzz_1e21_V_per_m2": 0.98, "asymmetry": 0.63, "isotope": "25Mg", "quadrupole_coupling_size_MHz": 4.72, "highest_NQR_line_MHz": 1.33}, "Al1": {"Vzz_1e21_V_per_m2": 2.5, "asymmetry": 0.0, "Vzz_axis": "along c", "isotope": "27Al", "quadrupole_coupling_size_MHz": 8.87, "highest_NQR_line_MHz": 2.66}, "Al2": {"Vzz_1e21_V_per_m2": 0.71, "asymmetry": 0.46, "Vzz_axis": "at 47° to its shortest bond (to Mg)", "isotope": "27Al", "quadrupole_coupling_size_MHz": 2.51, "highest_NQR_line_MHz": 0.724}}}, "ground_state": {"method": "r²SCAN", "program": "dft", "energy_above_hull_meV_per_atom": 99, "magnetic_order": "none"}, "notes_on_the_results": {"notes": ["At Al2, a coarser mesh of k-points changes the gradient by 6%.", "By Löwdin's projections, Al1's p orbital along the axis of Vzz holds 0.93 electrons, and the two across it 1.09 each on average; Al2's p orbital along the axis of Vzz holds 1.08 electrons, and the two across it 1.15 each on average. These counts move charge from anions to cations, so they compare only between sites with like neighbours, and to about 0.03 electron. In our tests an imbalance of under 0.2 electron followed the gradient poorly.", "At Ba, Mg1 and Mg2, a coarser mesh of k-points may change the gradient by up to a quarter, or by 0.04 × 10²¹ V/m² where it is small."]}, "run_times": {"this_property": ["r²SCAN single point with electric field gradients, 2 runs (21 atoms): 8 s (192 k-points) and 29 s (396 k-points) on 16 vCPUs.", "r²SCAN single point (21 atoms, 192 k-points): 22 s on 16 vCPUs (Intel Xeon).", "Together these used 16 vCPU-minutes."]}}